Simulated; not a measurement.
{"formula": "LaIr2SnP", "space_group": "P4/nmm", "property": "relaxed structure and formation energy", "method": {"name": "r²SCAN", "program": "our DFT code", "known_error": "On compounds other than oxides and halides in our tests, it missed measured formation enthalpies by 0.06 eV per atom and volumes by 1.6% on average. Its competing phases and elements may have used any of our builds. Put on one zero, their energies agreed within 0.13 meV per atom in nine of ten, but about one magnetic run in fifty ended in another state."}, "notes": ["A learned potential took the relaxation's first steps, and DFT finished it. No distortion of lower symmetry was looked for, except any that an order of spins or orbitals brings, so the crystal may be unstable against one.", "The values with spin–orbit coupling rest on a further run, with no atom moved. All the others leave it out. In our tests on six compounds, our DFT code and VASP differed by 0.01 eV per atom on average in the coupling's effect on the formation energy.", "The hull is built from a list of measured and predicted phases of these elements, in the same method. Most of those were relaxed by a learned potential and then loosely by DFT, which in a few left the potential's cell as it was.", "In our tests the cohesive energies of 22 transition metals missed by 0.4 eV per atom on average, and a compound carries its elements' errors in proportion.", "The states at the Fermi level are averaged over about 0.1 eV.", "A label such as Ir1 counts that element's sites, in the structure's order.", "Our list of phases has no other structure of this formula, so none was compared.", "r²SCAN puts grey tin, the reference for Sn, about 0.1 eV per atom too far below white tin, the metal (against the real difference in Mehl et al., arXiv:2010.07168). So a metal's formation energy can be about 0.1 eV too high for each Sn atom, as our fit to measured intermetallics also finds, with a wide scatter. That changes its energy above the hull only where elemental Sn is a competing phase."], "structure": {"origin_choice": 2, "cell": {"a": 4.165, "c": 10.934}, "sites": [["La", "2c", 0.25, 0.25, 0.2337], ["Ir", "2a", 0.75, 0.25, 0], ["Ir", "2c", 0.25, 0.25, 0.6697], ["Sn", "2b", 0.75, 0.25, 0.5], ["P", "2c", 0.25, 0.25, 0.8774]], "relaxed_in": "r²SCAN", "before_relaxation": {"source": "a calculated one from the Open Quantum Materials Database", "space_group": "P4/nmm", "origin_choice": 2, "cell": {"a": 4.178, "c": 11.035}, "sites": [["La", "2c", 0.25, 0.25, 0.2332], ["Ir", "2a", 0.75, 0.25, 0], ["Ir", "2c", 0.25, 0.25, 0.671], ["Sn", "2b", 0.75, 0.25, 0.5], ["P", "2c", 0.25, 0.25, 0.878]]}}, "values": {"formation_energy_eV_per_atom": -0.91, "energy_above_hull_meV_per_atom": 32, "cohesive_energy_eV_per_atom": 5.87, "band_gap_eV": 0.0, "states_at_fermi_level_per_eV_per_atom": 0.34, "unenhanced_sommerfeld_coefficient_mJ_per_K2_per_mol_of_atoms": 0.81, "density_g_per_cm3": 11.78, "volume_Å3_per_atom": 18.97, "magnetic_order": "none", "formation_energy_with_spin_orbit_eV_per_atom": -0.896, "band_gap_with_spin_orbit_eV": 0.0, "states_at_fermi_level_with_spin_orbit_per_eV_per_atom": 0.32, "dimensions_of_bonding": 3, "is_polar": false, "nearest_neighbours_Å": {"Ir–P": 2.27, "Ir–Sn": 2.79, "La–Ir": 3.13}, "neighbours": {"La": "8 Ir (4 at 3.13 and 4 at 3.30 Å), 4 P at 3.19 Å and 4 Sn at 3.58 Å [1 more P at 3.90 Å]", "Ir1": "4 P at 2.48 Å, 4 Ir at 2.95 Å and 4 La at 3.30 Å [IrP₄ tetrahedron, angles 107 to 114°]", "Ir2": "1 P at 2.27 Å, 4 Sn at 2.79 Å and 4 La at 3.13 Å", "Sn": "4 Ir at 2.79 Å, 4 Sn at 2.95 Å and 4 La at 3.58 Å [distorted cuboctahedron]", "P": "5 Ir (1 at 2.27 and 4 at 2.48 Å) and 4 La at 3.19 Å"}, "lowest_mixture_of_other_formulas": [{"formula": "LaIr2Sn4", "space_group": "Pnma", "share_of_atoms": 0.35, "formation_energy_eV_per_atom": -0.604, "structure_is_by_analogy": true}, {"formula": "LaIr2P", "space_group": "P6_222", "share_of_atoms": 0.333, "formation_energy_eV_per_atom": -1.095, "structure_is_from": "our own calculations"}, {"formula": "La4Ir8P7", "space_group": "P2_1/m", "share_of_atoms": 0.317, "formation_energy_eV_per_atom": -1.154, "structure_is_by_analogy": true}], "energy_above_that_mixture_meV_per_atom": 32}, "notes_on_the_results": {"notes": ["Through its 4 P, La shares edges with 4 La and 4 Ir, and corners with 4 La (La–P–La 135°) and 12 Ir. Through its 4 P, Ir1 shares edges with 4 La and 4 Ir, and corners with 8 La and 8 Ir (Ir–P–Ir 114 to 123°). Through its 1 P, Ir2 shares corners with 4 La and 4 Ir (Ir–P–Ir 123°). That count leaves out Sn.", "The formation energy is relative to double hcp La, fcc Ir, grey Sn and black P (measured enthalpies usually start from red P or else from white P, which lies higher).", "No lower state came from starting with parallel spins."]}, "run_times": {"relaxation_and_ground_state": ["The learned potential PET-MAD, first guess at the structure, which DFT may not use (10 atoms): 13 s on 4 vCPUs (Intel Xeon).", "Our DFT code, r²SCAN single point, 5 runs (10 atoms): from 9 s (196 k-points, light settings) to 18 s (196 k-points, spin-polarised, light settings) on 4 vCPUs (Intel Xeon), summing to 72 s.", "Our DFT code, r²SCAN relaxation (10 atoms, 196 k-points, 6 steps): 30 s on 4 vCPUs (Intel Xeon).", "Our DFT code, r²SCAN single point with band energies (10 atoms, 256 k-points, bands at 115 k-points): 8 s on 16 vCPUs (AMD EPYC).", "Our DFT code, r²SCAN single point with density of states (10 atoms, 147 k-points, 1,176-point k-mesh for the density of states): 23 s on 4 vCPUs (Intel Xeon).", "Our DFT code, r²SCAN+SOC single point with density of states (10 atoms, 147 k-points, 1,176-point k-mesh for the density of states): 22 s on 16 vCPUs (AMD EPYC).", "Together these used 17 vCPU-minutes."]}}